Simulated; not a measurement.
{"material": "amorphous Hf₀.₆B₀.₄O₁.₈ on 4H-SiC", "family": "amorphous insulators on GaN and silicon carbide", "design": {"channel": "4H-SiC", "host": "Hf", "guest": "B", "share": 0.4, "nitrogen": 0}, "what": "one periodic stack of amorphous Hf₀.₆B₀.₄O₁.₈ and 4H-SiC(0001), with two interfaces", "formula": "Hf21B14C120H24O75Si120", "method": "Quenched from the melt with the learned potential PET-MAD, and partly relaxed in r²SCAN with the channel's inner planes held. The barriers use this stack's line-up, HSE06 edges for the channel, and dielectric-dependent PBE0 edges for the vibrating glass. The channel is two mirrored halves, whose backs are capped with hydrogen and face each other across a gap.", "check_against_measurements": {"summary": "Barriers for holes were compared with 18 photoemission values from three groups, mostly of simple oxides on GaN. A change of insulator within one group's values was 0.63 eV off, against 1.03 eV for predicting no change, but among the metal oxides alone it was hardly better than predicting no change. Barriers for electrons failed the same check (1.6 eV off, no better than no change), and oxynitrides, the interface's own dipole and the other properties are unchecked.", "properties": {"barrier for holes": {"bar": "missed, with an error in a change of 0.63 eV, where 0.5 was allowed and predicting no change gives 1.03", "least_change_taken_as_resolved": "0.65 eV"}}, "failed": {"barrier for electrons": "an error in a change of 1.63 eV, against a bar of 0.50 and 1.60 for predicting no change"}}, "known_limit": "Against 12 measured cases on GaN and SiC, ten of this method's conduction edges were within about 0.8 eV, as often high as low. MgO's was about 3 eV too low, and that of an oxide of Al and Ti 1.5 eV too high. So a change in the barrier for electrons between insulators was no better than predicting none.", "caveats": ["By our own rule, a cell is partly crystallised if its cations' strongest Bragg peak is over half a perfect crystal's. Glassy ones have 0.15 to 0.4 of it, and some lie between.", "The hybrid's gaps of these glasses can miss those of real films by about 2 eV either way. Silica's is 9.9 eV against a measured 8.9 (Afanas'ev and Stesmans, 2000), and MgO's barriers on GaN are 2.3 eV for holes and 0.1 for electrons, against a measured 1.2 and 2.8 (Supardan and colleagues, 2019)."], "against_photoemission": "This very pair wasn't compared. In the check's HfO₂ on 4H-SiC, the insulator's conduction edge over the channel's valence edge is 0.23 eV above one group's measured value, and the barrier for holes is 0.57 eV above one group's measured value. This design may miss by another amount.", "quench_ps": 13.8, "partly_crystallised": false, "strongest_bragg_peak_of_the_cations": 0.21, "barriers_ev": {"electrons": 1.461, "holes": 2.413}, "r2scan_gap_at_one_k_point_ev": 2.661, "largest_force_left_ev_angstrom": 0.127, "structure_from_learned_potential": {"lattice_angstrom": [[9.228, 5.328, 0.0], [-9.228, 5.328, 0.0], [0.0, 0.0, 44.782]], "sites_fractional": [["Si", 0.0043, 0.5028, 0.6117], ["Si", 0.1679, 0.834, 0.6121], ["Si", 0.0004, 0.0022, 0.6119], ["Si", 0.1669, 0.3388, 0.6113], ["Si", 0.3389, 0.671, 0.6116], ["Si", 0.3351, 0.1731, 0.614], ["Si", 0.5003, 0.503, 0.6125], ["Si", 0.67, 0.8333, 0.6112], ["Si", 0.5014, 0.0001, 0.6137], ["Si", 0.6713, 0.3417, 0.6123], ["Si", 0.8344, 0.6635, 0.6117], ["Si", 0.8339, 0.1679, 0.613], ["C", 0.1709, 0.6697, 0.5977], ["C", 0.3347, 0.0039, 0.5998], ["C", 0.168, 0.1698, 0.5985], ["C", 0.3354, 0.5038, 0.5974], ["C", 0.5036, 0.8363, 0.5975], ["C", 0.5019, 0.3362, 0.5985], ["C", 0.6695, 0.666, 0.5981], ["C", 0.8347, 0.0024, 0.5979], ["C", 0.667, 0.1702, 0.5996], ["C", 0.8376, 0.502, 0.5972], ["C", 0.9999, 0.8329, 0.5983], ["C", 0.9991, 0.3342, 0.5979], ["Si", 0.1676, 0.6672, 0.5557], ["Si", 0.3337, 0.001, 0.5567], ["Si", 0.1671, 0.1672, 0.5561], ["Si", 0.3338, 0.5008, 0.5557], ["Si", 0.5004, 0.8339, 0.5558], ["Si", 0.5, 0.3335, 0.5562], ["Si", 0.667, 0.6662, 0.5558], ["Si", 0.8336, 0.0008, 0.5559], ["Si", 0.6665, 0.1672, 0.5566], ["Si", 0.834, 0.5003, 0.5555], ["Si", 0.9997, 0.8329, 0.5559], ["Si", 0.9995, 0.3332, 0.5559], ["C", 0.1667, 0.5, 0.5418], ["C", 0.3333, 0.8333, 0.5418], ["C", 0.1667, 1.0, 0.5418], ["C", 0.3333, 0.3333, 0.5418], ["C", 0.5, 0.6667, 0.5418], ["C", 0.5, 0.1667, 0.5418], ["C", 0.6667, 0.5, 0.5418], ["C", 0.8333, 0.8333, 0.5418], ["C", 0.6667, 1.0, 0.5418], ["C", 0.8333, 0.3333, 0.5418], ["C", 0.0, 0.6667, 0.5418], ["C", 0.0, 0.1667, 0.5418], ["Si", 0.1667, 0.5, 0.4995], ["Si", 0.3333, 0.8333, 0.4995], ["Si", 0.1667, 1.0, 0.4995], ["Si", 0.3333, 0.3333, 0.4995], ["Si", 0.5, 0.6667, 0.4995], ["Si", 0.5, 0.1667, 0.4995], ["Si", 0.6667, 0.5, 0.4995], ["Si", 0.8333, 0.8333, 0.4995], ["Si", 0.6667, 1.0, 0.4995], ["Si", 0.8333, 0.3333, 0.4995], ["Si", 0.0, 0.6667, 0.4995], ["Si", 0.0, 0.1667, 0.4995], ["C", 0.1667, 0.6667, 0.4854], ["C", 0.3333, 0.0, 0.4854], ["C", 0.1667, 0.1667, 0.4854], ["C", 0.3333, 0.5, 0.4854], ["C", 0.5, 0.8333, 0.4854], ["C", 0.5, 0.3333, 0.4854], ["C", 0.6667, 0.6667, 0.4854], ["C", 0.8333, 0.0, 0.4854], ["C", 0.6667, 0.1667, 0.4854], ["C", 0.8333, 0.5, 0.4854], ["C", 0.0, 0.8333, 0.4854], ["C", 0.0, 0.3333, 0.4854], ["Si", 0.1667, 0.6667, 0.4433], ["Si", 0.3333, 0.0, 0.4433], ["Si", 0.1667, 0.1667, 0.4433], ["Si", 0.3333, 0.5, 0.4433], ["Si", 0.5, 0.8333, 0.4433], ["Si", 0.5, 0.3333, 0.4433], ["Si", 0.6667, 0.6667, 0.4433], ["Si", 0.8333, 0.0, 0.4433], ["Si", 0.6667, 0.1667, 0.4433], ["Si", 0.8333, 0.5, 0.4433], ["Si", 0.0, 0.8333, 0.4433], ["Si", 0.0, 0.3333, 0.4433], ["C", 1.0, 0.5, 0.4293], ["C", 0.1667, 0.8333, 0.4293], ["C", 0.0, 0.0, 0.4293], ["C", 0.1667, 0.3333, 0.4293], ["C", 0.3333, 0.6667, 0.4293], ["C", 0.3333, 0.1667, 0.4293], ["C", 0.5, 0.5, 0.4293], ["C", 0.6667, 0.8333, 0.4293], ["C", 0.5, 1.0, 0.4293], ["C", 0.6667, 0.3333, 0.4293], ["C", 0.8333, 0.6667, 0.4293], ["C", 0.8333, 0.1667, 0.4293], ["Si", 1.0, 0.5, 0.387], ["Si", 0.1667, 0.8333, 0.387], ["Si", 0.0, 0.0, 0.387], ["Si", 0.1667, 0.3333, 0.387], ["Si", 0.3333, 0.6667, 0.387], ["Si", 0.3333, 0.1667, 0.387], ["Si", 0.5, 0.5, 0.387], ["Si", 0.6667, 0.8333, 0.387], ["Si", 0.5, 1.0, 0.387], ["Si", 0.6667, 0.3333, 0.387], ["Si", 0.8333, 0.6667, 0.387], ["Si", 0.8333, 0.1667, 0.387], ["C", 0.1667, 0.6667, 0.373], ["C", 0.3333, 0.0, 0.373], ["C", 0.1667, 0.1667, 0.373], ["C", 0.3333, 0.5, 0.373], ["C", 0.5, 0.8333, 0.373], ["C", 0.5, 0.3333, 0.373], ["C", 0.6667, 0.6667, 0.373], ["C", 0.8333, 0.0, 0.373], ["C", 0.6667, 0.1667, 0.373], ["C", 0.8333, 0.5, 0.373], ["C", 0.0, 0.8333, 0.373], ["C", 0.0, 0.3333, 0.373], ["H", 0.1667, 0.6667, 0.3491], ["H", 0.3333, 0.0, 0.3491], ["H", 0.1667, 0.1667, 0.3491], ["H", 0.3333, 0.5, 0.3491], ["H", 0.5, 0.8333, 0.3491], ["H", 0.5, 0.3333, 0.3491], ["H", 0.6667, 0.6667, 0.3491], ["H", 0.8333, 0.0, 0.3491], ["H", 0.6667, 0.1667, 0.3491], ["H", 0.8333, 0.5, 0.3491], ["H", 0.0, 0.8333, 0.3491], ["H", 0.0, 0.3333, 0.3491], ["Si", 0.0031, 0.5027, 0.0006], ["Si", 0.1645, 0.8345, 0.9988], ["Si", 0.9982, 0.0086, 0.997], ["Si", 0.1667, 0.3354, 0.0017], ["Si", 0.3337, 0.6718, 0.0016], ["Si", 0.3322, 0.1722, 0.0005], ["Si", 0.496, 0.4994, 0.0007], ["Si", 0.6684, 0.8341, 0.001], ["Si", 0.5002, 0.0045, 0.0007], ["Si", 0.6698, 0.3408, 0.0005], ["Si", 0.8312, 0.6623, 0.9993], ["Si", 0.8302, 0.1672, 0.0], ["C", 0.1672, 0.6707, 0.0148], ["C", 0.3313, 0.0032, 0.0127], ["C", 0.1654, 0.1687, 0.0145], ["C", 0.3319, 0.5029, 0.0146], ["C", 0.5015, 0.8371, 0.0146], ["C", 0.5001, 0.3356, 0.0146], ["C", 0.6649, 0.6648, 0.0134], ["C", 0.8322, 0.0018, 0.0141], ["C", 0.666, 0.171, 0.0138], ["C", 0.8372, 0.5022, 0.015], ["C", 0.9971, 0.8368, 0.0113], ["C", 0.9998, 0.3337, 0.0138], ["Si", 0.1665, 0.6675, 0.0565], ["Si", 0.3327, 0.0006, 0.0558], ["Si", 0.166, 0.1665, 0.0564], ["Si", 0.333, 0.5003, 0.0567], ["Si", 0.5004, 0.8342, 0.0565], ["Si", 0.5001, 0.3337, 0.0565], ["Si", 0.6664, 0.6659, 0.0561], ["Si", 0.8335, 0.0003, 0.056], ["Si", 0.6666, 0.1674, 0.0561], ["Si", 0.8343, 0.5006, 0.0565], ["Si", 0.9994, 0.8342, 0.055], ["Si", 0.0001, 0.3332, 0.0563], ["C", 0.1667, 0.5, 0.0702], ["C", 0.3333, 0.8333, 0.0702], ["C", 0.1667, 1.0, 0.0702], ["C", 0.3333, 0.3333, 0.0702], ["C", 0.5, 0.6667, 0.0702], ["C", 0.5, 0.1667, 0.0702], ["C", 0.6667, 0.5, 0.0702], ["C", 0.8333, 0.8333, 0.0702], ["C", 0.6667, 1.0, 0.0702], ["C", 0.8333, 0.3333, 0.0702], ["C", 0.0, 0.6667, 0.0702], ["C", 0.0, 0.1667, 0.0702], ["Si", 0.1667, 0.5, 0.1124], ["Si", 0.3333, 0.8333, 0.1124], ["Si", 0.1667, 1.0, 0.1124], ["Si", 0.3333, 0.3333, 0.1124], ["Si", 0.5, 0.6667, 0.1124], ["Si", 0.5, 0.1667, 0.1124], ["Si", 0.6667, 0.5, 0.1124], ["Si", 0.8333, 0.8333, 0.1124], ["Si", 0.6667, 1.0, 0.1124], ["Si", 0.8333, 0.3333, 0.1124], ["Si", 0.0, 0.6667, 0.1124], ["Si", 0.0, 0.1667, 0.1124], ["C", 0.1667, 0.6667, 0.1265], ["C", 0.3333, 0.0, 0.1265], ["C", 0.1667, 0.1667, 0.1265], ["C", 0.3333, 0.5, 0.1265], ["C", 0.5, 0.8333, 0.1265], ["C", 0.5, 0.3333, 0.1265], ["C", 0.6667, 0.6667, 0.1265], ["C", 0.8333, 0.0, 0.1265], ["C", 0.6667, 0.1667, 0.1265], ["C", 0.8333, 0.5, 0.1265], ["C", 0.0, 0.8333, 0.1265], ["C", 0.0, 0.3333, 0.1265], ["Si", 0.1667, 0.6667, 0.1687], ["Si", 0.3333, 0.0, 0.1687], ["Si", 0.1667, 0.1667, 0.1687], ["Si", 0.3333, 0.5, 0.1687], ["Si", 0.5, 0.8333, 0.1687], ["Si", 0.5, 0.3333, 0.1687], ["Si", 0.6667, 0.6667, 0.1687], ["Si", 0.8333, 0.0, 0.1687], ["Si", 0.6667, 0.1667, 0.1687], ["Si", 0.8333, 0.5, 0.1687], ["Si", 0.0, 0.8333, 0.1687], ["Si", 0.0, 0.3333, 0.1687], ["C", 1.0, 0.5, 0.1826], ["C", 0.1667, 0.8333, 0.1826], ["C", 0.0, 0.0, 0.1826], ["C", 0.1667, 0.3333, 0.1826], ["C", 0.3333, 0.6667, 0.1826], ["C", 0.3333, 0.1667, 0.1826], ["C", 0.5, 0.5, 0.1826], ["C", 0.6667, 0.8333, 0.1826], ["C", 0.5, 1.0, 0.1826], ["C", 0.6667, 0.3333, 0.1826], ["C", 0.8333, 0.6667, 0.1826], ["C", 0.8333, 0.1667, 0.1826], ["Si", 1.0, 0.5, 0.2249], ["Si", 0.1667, 0.8333, 0.2249], ["Si", 0.0, 0.0, 0.2249], ["Si", 0.1667, 0.3333, 0.2249], ["Si", 0.3333, 0.6667, 0.2249], ["Si", 0.3333, 0.1667, 0.2249], ["Si", 0.5, 0.5, 0.2249], ["Si", 0.6667, 0.8333, 0.2249], ["Si", 0.5, 1.0, 0.2249], ["Si", 0.6667, 0.3333, 0.2249], ["Si", 0.8333, 0.6667, 0.2249], ["Si", 0.8333, 0.1667, 0.2249], ["C", 0.1667, 0.6667, 0.239], ["C", 0.3333, 0.0, 0.239], ["C", 0.1667, 0.1667, 0.239], ["C", 0.3333, 0.5, 0.239], ["C", 0.5, 0.8333, 0.239], ["C", 0.5, 0.3333, 0.239], ["C", 0.6667, 0.6667, 0.239], ["C", 0.8333, 0.0, 0.239], ["C", 0.6667, 0.1667, 0.239], ["C", 0.8333, 0.5, 0.239], ["C", 0.0, 0.8333, 0.239], ["C", 0.0, 0.3333, 0.239], ["H", 0.1667, 0.6667, 0.2629], ["H", 0.3333, 0.0, 0.2629], ["H", 0.1667, 0.1667, 0.2629], ["H", 0.3333, 0.5, 0.2629], ["H", 0.5, 0.8333, 0.2629], ["H", 0.5, 0.3333, 0.2629], ["H", 0.6667, 0.6667, 0.2629], ["H", 0.8333, 0.0, 0.2629], ["H", 0.6667, 0.1667, 0.2629], ["H", 0.8333, 0.5, 0.2629], ["H", 0.0, 0.8333, 0.2629], ["H", 0.0, 0.3333, 0.2629], ["O", 0.9481, 0.3333, 0.9096], ["O", 0.9806, 0.9628, 0.8003], ["O", 0.8741, 0.2733, 0.6969], ["Hf", 0.318, 0.3498, 0.6729], ["O", 0.1913, 0.9983, 0.7006], ["O", 0.6658, 0.8219, 0.6472], ["O", 0.8346, 0.6433, 0.6501], ["O", 0.1653, 0.8227, 0.9624], ["O", 0.7403, 0.4456, 0.7553], ["O", 0.1729, 0.8379, 0.8303], ["Hf", 0.4433, 0.7989, 0.755], ["Hf", 0.3061, 0.9708, 0.7978], ["O", 0.6308, 0.5948, 0.7421], ["O", 0.1739, 0.356, 0.6474], ["Hf", 0.0879, 0.8065, 0.8695], ["O", 0.7424, 0.655, 0.8293], ["B", 0.1396, 0.5498, 0.735], ["B", 0.7657, 0.5026, 0.665], ["O", 0.3361, 0.1953, 0.6506], ["O", 0.7335, 0.0452, 0.8057], ["O", 0.5833, 0.2124, 0.7238], ["O", 0.3263, 0.1734, 0.7335], ["B", 0.0033, 0.8751, 0.7808], ["O", 0.8523, 0.2908, 0.8496], ["Hf", 0.1693, 0.6506, 0.6753], ["Hf", 0.8042, 0.3132, 0.7334], ["O", 0.6664, 0.4102, 0.8433], ["O", 0.4702, 0.1892, 0.7839], ["O", 0.8825, 0.7488, 0.7707], ["Hf", 0.1565, 0.6672, 0.9376], ["O", 0.0209, 0.5073, 0.9643], ["O", 0.8855, 0.595, 0.8612], ["Hf", 0.8791, 0.6405, 0.7291], ["O", 0.2741, 0.9519, 0.8911], ["O", 0.4536, 0.4669, 0.9642], ["Hf", 0.9379, 0.2602, 0.8164], ["O", 0.3683, 0.8362, 0.7007], ["O", 0.2969, 0.5561, 0.8783], ["O", 0.1629, 0.2084, 0.7024], ["Hf", 0.9835, 0.2014, 0.9344], ["O", 0.6906, 0.3773, 0.6487], ["B", 0.3286, 0.3362, 0.9607], ["O", 0.7723, 0.4962, 0.6952], ["Hf", 0.2004, 0.3608, 0.8597], ["O", 0.2317, 0.116, 0.815], ["Hf", 0.4699, 0.025, 0.8787], ["O", 0.8436, 0.224, 0.7708], ["B", 0.2141, 0.1287, 0.7133], ["O", 0.3693, 0.9405, 0.7524], ["O", 0.3457, 0.683, 0.649], ["Hf", 0.5418, 0.8476, 0.6759], ["O", 0.9947, 0.507, 0.7421], ["O", 1.0, 0.0442, 0.9619], ["B", 0.5304, 0.5908, 0.7217], ["O", 0.1302, 0.4218, 0.8246], ["O", 0.6255, 0.966, 0.9047], ["Hf", 0.8145, 0.3853, 0.8868], ["O", 0.869, 0.7983, 0.7083], ["O", 0.1321, 0.9041, 0.7709], ["O", 0.249, 0.6236, 0.755], ["O", 0.779, 0.4931, 0.9194], ["O", 0.8703, 0.0266, 0.9022], ["Hf", 0.3942, 0.028, 0.7139], ["B", 0.0043, 0.0499, 0.8881], ["B", 0.7357, 0.9715, 0.8875], ["O", 0.6477, 0.991, 0.7546], ["O", 0.5018, 0.9845, 0.6497], ["O", 0.4207, 0.8601, 0.7993], ["O", 0.192, 0.3354, 0.9625], ["O", 0.0082, 0.9402, 0.8757], ["O", 0.5177, 0.7116, 0.7166], ["O", 0.0161, 0.5142, 0.6479], ["B", 0.7334, 0.0772, 0.7756], ["O", 0.9964, 0.9894, 0.648], ["B", 0.7571, 0.4955, 0.9483], ["O", 0.7176, 0.9317, 0.8591], ["B", 0.8026, 0.1557, 0.6788], ["O", 0.4888, 0.4998, 0.6486], ["O", 0.1718, 0.524, 0.7069], ["Hf", 0.4693, 0.2827, 0.825], ["O", 0.6974, 0.03, 0.6917], ["O", 0.1096, 0.1925, 0.8942], ["O", 0.3574, 0.7483, 0.9114], ["O", 0.4572, 0.0879, 0.8377], ["B", 0.09, 0.0779, 0.8163], ["B", 0.7656, 0.5565, 0.8445], ["O", 0.6805, 0.3664, 0.9645], ["O", 0.6617, 0.8254, 0.9644], ["Hf", 0.572, 0.8617, 0.8249], ["Hf", 0.6768, 0.6388, 0.7879], ["O", 0.3715, 0.358, 0.8505], ["O", 0.444, 0.4518, 0.7117], ["O", 0.3392, 0.684, 0.9647], ["O", 0.5123, 0.4371, 0.7909], ["O", 0.3277, 0.2086, 0.964], ["O", 0.0773, 0.6574, 0.8989], ["O", 0.6175, 0.2154, 0.8923], ["O", 0.4267, 0.8064, 0.8609], ["O", 0.8353, 0.1741, 0.9639], ["Hf", 0.009, 0.8547, 0.6763], ["Hf", 0.5224, 0.8556, 0.9423], ["O", 0.502, 0.0003, 0.964], ["O", 0.1566, 0.8211, 0.6489], ["O", 0.8134, 0.6289, 0.9634], ["O", 0.567, 0.7403, 0.7901], ["Hf", 0.5191, 0.3402, 0.7505], ["B", 0.3571, 0.6988, 0.8824], ["O", 0.0423, 0.1564, 0.8329], ["O", 0.835, 0.1659, 0.649], ["O", 0.0531, 0.7106, 0.7015]]}, "structure_after_r2scan": {"lattice_angstrom": [[9.228, 5.328, 0.0], [-9.228, 5.328, 0.0], [0.0, 0.0, 44.782]], "sites_fractional": [["Si", 0.0023, 0.4989, 0.6112], ["Si", 0.1669, 0.8306, 0.6121], ["Si", 0.9995, 0.9985, 0.612], ["Si", 0.1659, 0.3352, 0.6111], ["Si", 0.3378, 0.6681, 0.6112], ["Si", 0.3341, 0.1695, 0.6135], ["Si", 0.4984, 0.4992, 0.6124], ["Si", 0.6691, 0.8302, 0.6108], ["Si", 0.5006, 0.9971, 0.6139], ["Si", 0.6698, 0.3384, 0.6119], ["Si", 0.8327, 0.6605, 0.6112], ["Si", 0.8333, 0.1648, 0.6125], ["C", 0.1697, 0.6667, 0.5976], ["C", 0.334, 0.0007, 0.6], ["C", 0.1667, 0.1665, 0.5985], ["C", 0.3342, 0.5009, 0.5974], ["C", 0.5029, 0.834, 0.5975], ["C", 0.5008, 0.3333, 0.5984], ["C", 0.6678, 0.6628, 0.598], ["C", 0.8342, 0.9995, 0.5979], ["C", 0.6661, 0.1673, 0.5997], ["C", 0.8364, 0.4993, 0.597], ["C", 0.9993, 0.8302, 0.5984], ["C", 0.9983, 0.3312, 0.5978], ["Si", 0.1674, 0.6667, 0.5556], ["Si", 0.3337, 0.0004, 0.5567], ["Si", 0.1667, 0.1665, 0.5561], ["Si", 0.3336, 0.5003, 0.5556], ["Si", 0.5003, 0.8336, 0.5557], ["Si", 0.4998, 0.333, 0.5561], ["Si", 0.6667, 0.6654, 0.5557], ["Si", 0.8336, 0.0002, 0.5558], ["Si", 0.6662, 0.1666, 0.5565], ["Si", 0.8338, 0.4998, 0.5554], ["Si", 0.9995, 0.8324, 0.5559], ["Si", 0.9995, 0.3327, 0.5557], ["C", 0.1667, 0.5, 0.5418], ["C", 0.3333, 0.8333, 0.5418], ["C", 0.1667, 1.0, 0.5418], ["C", 0.3333, 0.3333, 0.5418], ["C", 0.5, 0.6667, 0.5418], ["C", 0.5, 0.1667, 0.5418], ["C", 0.6667, 0.5, 0.5418], ["C", 0.8333, 0.8333, 0.5418], ["C", 0.6667, 1.0, 0.5418], ["C", 0.8333, 0.3333, 0.5418], ["C", 0.0, 0.6667, 0.5418], ["C", 0.0, 0.1667, 0.5418], ["Si", 0.1667, 0.5, 0.4995], ["Si", 0.3333, 0.8333, 0.4995], ["Si", 0.1667, 1.0, 0.4995], ["Si", 0.3333, 0.3333, 0.4995], ["Si", 0.5, 0.6667, 0.4995], ["Si", 0.5, 0.1667, 0.4995], ["Si", 0.6667, 0.5, 0.4995], ["Si", 0.8333, 0.8333, 0.4995], ["Si", 0.6667, 1.0, 0.4995], ["Si", 0.8333, 0.3333, 0.4995], ["Si", 0.0, 0.6667, 0.4995], ["Si", 0.0, 0.1667, 0.4995], ["C", 0.1667, 0.6667, 0.4854], ["C", 0.3333, 0.0, 0.4854], ["C", 0.1667, 0.1667, 0.4854], ["C", 0.3333, 0.5, 0.4854], ["C", 0.5, 0.8333, 0.4854], ["C", 0.5, 0.3333, 0.4854], ["C", 0.6667, 0.6667, 0.4854], ["C", 0.8333, 0.0, 0.4854], ["C", 0.6667, 0.1667, 0.4854], ["C", 0.8333, 0.5, 0.4854], ["C", 0.0, 0.8333, 0.4854], ["C", 0.0, 0.3333, 0.4854], ["Si", 0.1667, 0.6667, 0.4433], ["Si", 0.3333, 0.0, 0.4433], ["Si", 0.1667, 0.1667, 0.4433], ["Si", 0.3333, 0.5, 0.4433], ["Si", 0.5, 0.8333, 0.4433], ["Si", 0.5, 0.3333, 0.4433], ["Si", 0.6667, 0.6667, 0.4433], ["Si", 0.8333, 0.0, 0.4433], ["Si", 0.6667, 0.1667, 0.4433], ["Si", 0.8333, 0.5, 0.4433], ["Si", 0.0, 0.8333, 0.4433], ["Si", 0.0, 0.3333, 0.4433], ["C", 1.0, 0.5, 0.4293], ["C", 0.1667, 0.8333, 0.4293], ["C", 0.0, 0.0, 0.4293], ["C", 0.1667, 0.3333, 0.4293], ["C", 0.3333, 0.6667, 0.4293], ["C", 0.3333, 0.1667, 0.4293], ["C", 0.5, 0.5, 0.4293], ["C", 0.6667, 0.8333, 0.4293], ["C", 0.5, 1.0, 0.4293], ["C", 0.6667, 0.3333, 0.4293], ["C", 0.8333, 0.6667, 0.4293], ["C", 0.8333, 0.1667, 0.4293], ["Si", 1.0, 0.5, 0.387], ["Si", 0.1667, 0.8333, 0.387], ["Si", 0.0, 0.0, 0.387], ["Si", 0.1667, 0.3333, 0.387], ["Si", 0.3333, 0.6667, 0.387], ["Si", 0.3333, 0.1667, 0.387], ["Si", 0.5, 0.5, 0.387], ["Si", 0.6667, 0.8333, 0.387], ["Si", 0.5, 1.0, 0.387], ["Si", 0.6667, 0.3333, 0.387], ["Si", 0.8333, 0.6667, 0.387], ["Si", 0.8333, 0.1667, 0.387], ["C", 0.1667, 0.6667, 0.373], ["C", 0.3333, 0.0, 0.373], ["C", 0.1667, 0.1667, 0.373], ["C", 0.3333, 0.5, 0.373], ["C", 0.5, 0.8333, 0.373], ["C", 0.5, 0.3333, 0.373], ["C", 0.6667, 0.6667, 0.373], ["C", 0.8333, 0.0, 0.373], ["C", 0.6667, 0.1667, 0.373], ["C", 0.8333, 0.5, 0.373], ["C", 0.0, 0.8333, 0.373], ["C", 0.0, 0.3333, 0.373], ["H", 0.1667, 0.6667, 0.3491], ["H", 0.3333, 0.0, 0.3491], ["H", 0.1667, 0.1667, 0.3491], ["H", 0.3333, 0.5, 0.3491], ["H", 0.5, 0.8333, 0.3491], ["H", 0.5, 0.3333, 0.3491], ["H", 0.6667, 0.6667, 0.3491], ["H", 0.8333, 0.0, 0.3491], ["H", 0.6667, 0.1667, 0.3491], ["H", 0.8333, 0.5, 0.3491], ["H", 0.0, 0.8333, 0.3491], ["H", 0.0, 0.3333, 0.3491], ["Si", 0.0014, 0.5, 0.0004], ["Si", 0.1633, 0.8319, 0.9984], ["Si", 0.9973, 0.0053, 0.9971], ["Si", 0.1654, 0.3328, 0.0014], ["Si", 0.3322, 0.6688, 0.0017], ["Si", 0.3315, 0.1697, 0.0003], ["Si", 0.4951, 0.4971, 0.0006], ["Si", 0.6675, 0.8318, 0.0008], ["Si", 0.4994, 0.0021, 0.0002], ["Si", 0.6682, 0.338, 0.0005], ["Si", 0.8296, 0.6596, 0.9988], ["Si", 0.8294, 0.1649, 0.9999], ["C", 0.1658, 0.6683, 0.0146], ["C", 0.3305, 0.0009, 0.0123], ["C", 0.1647, 0.1664, 0.0144], ["C", 0.3308, 0.5007, 0.0145], ["C", 0.5006, 0.8348, 0.0145], ["C", 0.4993, 0.3335, 0.0146], ["C", 0.6643, 0.6631, 0.0132], ["C", 0.8313, 0.9996, 0.0139], ["C", 0.6651, 0.1686, 0.0135], ["C", 0.8359, 0.5002, 0.0149], ["C", 0.9962, 0.834, 0.011], ["C", 0.9988, 0.3316, 0.0136], ["Si", 0.1662, 0.6671, 0.0563], ["Si", 0.3325, 0.0002, 0.0556], ["Si", 0.1657, 0.1661, 0.0562], ["Si", 0.3327, 0.4999, 0.0566], ["Si", 0.5003, 0.8338, 0.0564], ["Si", 0.5, 0.3333, 0.0564], ["Si", 0.6662, 0.6655, 0.056], ["Si", 0.8332, 0.9999, 0.0559], ["Si", 0.6664, 0.1669, 0.056], ["Si", 0.8342, 0.5002, 0.0564], ["Si", 0.999, 0.8334, 0.0549], ["Si", 1.0, 0.3328, 0.0562], ["C", 0.1667, 0.5, 0.0702], ["C", 0.3333, 0.8333, 0.0702], ["C", 0.1667, 1.0, 0.0702], ["C", 0.3333, 0.3333, 0.0702], ["C", 0.5, 0.6667, 0.0702], ["C", 0.5, 0.1667, 0.0702], ["C", 0.6667, 0.5, 0.0702], ["C", 0.8333, 0.8333, 0.0702], ["C", 0.6667, 1.0, 0.0702], ["C", 0.8333, 0.3333, 0.0702], ["C", 0.0, 0.6667, 0.0702], ["C", 0.0, 0.1667, 0.0702], ["Si", 0.1667, 0.5, 0.1124], ["Si", 0.3333, 0.8333, 0.1124], ["Si", 0.1667, 1.0, 0.1124], ["Si", 0.3333, 0.3333, 0.1124], ["Si", 0.5, 0.6667, 0.1124], ["Si", 0.5, 0.1667, 0.1124], ["Si", 0.6667, 0.5, 0.1124], ["Si", 0.8333, 0.8333, 0.1124], ["Si", 0.6667, 1.0, 0.1124], ["Si", 0.8333, 0.3333, 0.1124], ["Si", 0.0, 0.6667, 0.1124], ["Si", 0.0, 0.1667, 0.1124], ["C", 0.1667, 0.6667, 0.1265], ["C", 0.3333, 0.0, 0.1265], ["C", 0.1667, 0.1667, 0.1265], ["C", 0.3333, 0.5, 0.1265], ["C", 0.5, 0.8333, 0.1265], ["C", 0.5, 0.3333, 0.1265], ["C", 0.6667, 0.6667, 0.1265], ["C", 0.8333, 0.0, 0.1265], ["C", 0.6667, 0.1667, 0.1265], ["C", 0.8333, 0.5, 0.1265], ["C", 0.0, 0.8333, 0.1265], ["C", 0.0, 0.3333, 0.1265], ["Si", 0.1667, 0.6667, 0.1687], ["Si", 0.3333, 0.0, 0.1687], ["Si", 0.1667, 0.1667, 0.1687], ["Si", 0.3333, 0.5, 0.1687], ["Si", 0.5, 0.8333, 0.1687], ["Si", 0.5, 0.3333, 0.1687], ["Si", 0.6667, 0.6667, 0.1687], ["Si", 0.8333, 0.0, 0.1687], ["Si", 0.6667, 0.1667, 0.1687], ["Si", 0.8333, 0.5, 0.1687], ["Si", 0.0, 0.8333, 0.1687], ["Si", 0.0, 0.3333, 0.1687], ["C", 1.0, 0.5, 0.1826], ["C", 0.1667, 0.8333, 0.1826], ["C", 0.0, 0.0, 0.1826], ["C", 0.1667, 0.3333, 0.1826], ["C", 0.3333, 0.6667, 0.1826], ["C", 0.3333, 0.1667, 0.1826], ["C", 0.5, 0.5, 0.1826], ["C", 0.6667, 0.8333, 0.1826], ["C", 0.5, 1.0, 0.1826], ["C", 0.6667, 0.3333, 0.1826], ["C", 0.8333, 0.6667, 0.1826], ["C", 0.8333, 0.1667, 0.1826], ["Si", 1.0, 0.5, 0.2249], ["Si", 0.1667, 0.8333, 0.2249], ["Si", 0.0, 0.0, 0.2249], ["Si", 0.1667, 0.3333, 0.2249], ["Si", 0.3333, 0.6667, 0.2249], ["Si", 0.3333, 0.1667, 0.2249], ["Si", 0.5, 0.5, 0.2249], ["Si", 0.6667, 0.8333, 0.2249], ["Si", 0.5, 1.0, 0.2249], ["Si", 0.6667, 0.3333, 0.2249], ["Si", 0.8333, 0.6667, 0.2249], ["Si", 0.8333, 0.1667, 0.2249], ["C", 0.1667, 0.6667, 0.239], ["C", 0.3333, 0.0, 0.239], ["C", 0.1667, 0.1667, 0.239], ["C", 0.3333, 0.5, 0.239], ["C", 0.5, 0.8333, 0.239], ["C", 0.5, 0.3333, 0.239], ["C", 0.6667, 0.6667, 0.239], ["C", 0.8333, 0.0, 0.239], ["C", 0.6667, 0.1667, 0.239], ["C", 0.8333, 0.5, 0.239], ["C", 0.0, 0.8333, 0.239], ["C", 0.0, 0.3333, 0.239], ["H", 0.1667, 0.6667, 0.2629], ["H", 0.3333, 0.0, 0.2629], ["H", 0.1667, 0.1667, 0.2629], ["H", 0.3333, 0.5, 0.2629], ["H", 0.5, 0.8333, 0.2629], ["H", 0.5, 0.3333, 0.2629], ["H", 0.6667, 0.6667, 0.2629], ["H", 0.8333, 0.0, 0.2629], ["H", 0.6667, 0.1667, 0.2629], ["H", 0.8333, 0.5, 0.2629], ["H", 0.0, 0.8333, 0.2629], ["H", 0.0, 0.3333, 0.2629], ["O", 0.9422, 0.3181, 0.9083], ["O", 0.9747, 0.9407, 0.8018], ["O", 0.8715, 0.2657, 0.6964], ["Hf", 0.3149, 0.3411, 0.6725], ["O", 0.189, 0.9879, 0.6998], ["O", 0.6646, 0.8157, 0.6467], ["O", 0.833, 0.6394, 0.6499], ["O", 0.1639, 0.8186, 0.9619], ["O", 0.7369, 0.4297, 0.7545], ["O", 0.1686, 0.821, 0.8298], ["Hf", 0.437, 0.7851, 0.7532], ["Hf", 0.3027, 0.9565, 0.7972], ["O", 0.6303, 0.5837, 0.742], ["O", 0.1727, 0.3498, 0.6474], ["Hf", 0.0832, 0.7924, 0.8689], ["O", 0.725, 0.6395, 0.8303], ["B", 0.136, 0.5335, 0.7339], ["B", 0.763, 0.4979, 0.6646], ["O", 0.3341, 0.1892, 0.6503], ["O", 0.7247, 0.0241, 0.8047], ["O", 0.5785, 0.1989, 0.7232], ["O", 0.3227, 0.1607, 0.7332], ["B", 0.999, 0.8557, 0.7818], ["O", 0.8347, 0.2692, 0.8491], ["Hf", 0.1656, 0.6394, 0.6744], ["Hf", 0.7987, 0.2952, 0.7335], ["O", 0.6562, 0.397, 0.8445], ["O", 0.4622, 0.1744, 0.7834], ["O", 0.8804, 0.7272, 0.7721], ["Hf", 0.1552, 0.6613, 0.9378], ["O", 0.0175, 0.5022, 0.964], ["O", 0.8782, 0.5836, 0.8605], ["Hf", 0.8807, 0.6285, 0.729], ["O", 0.2714, 0.9393, 0.8899], ["O", 0.4522, 0.4639, 0.964], ["Hf", 0.9249, 0.2385, 0.8168], ["O", 0.3716, 0.8248, 0.7023], ["O", 0.2909, 0.5421, 0.8785], ["O", 0.1602, 0.1981, 0.7022], ["Hf", 0.9803, 0.1909, 0.9346], ["O", 0.688, 0.3733, 0.6483], ["B", 0.328, 0.3327, 0.9604], ["O", 0.7693, 0.4915, 0.6947], ["Hf", 0.1911, 0.3469, 0.8597], ["O", 0.2255, 0.0985, 0.8152], ["Hf", 0.467, 0.0126, 0.878], ["O", 0.8394, 0.207, 0.7709], ["B", 0.2117, 0.118, 0.7127], ["O", 0.3645, 0.9286, 0.752], ["O", 0.3445, 0.6791, 0.6486], ["Hf", 0.5417, 0.8394, 0.6753], ["O", 0.9909, 0.4902, 0.7409], ["O", 0.9982, 0.0379, 0.9617], ["B", 0.5302, 0.5784, 0.7215], ["O", 0.1143, 0.4041, 0.8255], ["O", 0.6227, 0.956, 0.9044], ["Hf", 0.806, 0.3716, 0.8864], ["O", 0.8721, 0.7897, 0.7095], ["O", 0.1273, 0.8898, 0.7705], ["O", 0.2452, 0.6068, 0.7541], ["O", 0.7769, 0.4844, 0.9192], ["O", 0.8662, 0.0129, 0.9018], ["Hf", 0.3897, 0.0162, 0.7133], ["B", 0.0, 0.0362, 0.8878], ["B", 0.7322, 0.9614, 0.887], ["O", 0.6423, 0.9796, 0.7532], ["O", 0.4993, 0.9782, 0.6502], ["O", 0.4173, 0.8457, 0.7985], ["O", 0.1905, 0.3319, 0.9619], ["O", 0.0051, 0.9277, 0.875], ["O", 0.5174, 0.6982, 0.7158], ["O", 0.0113, 0.5075, 0.6475], ["B", 0.7272, 0.0606, 0.775], ["O", 0.9942, 0.9818, 0.6481], ["B", 0.7552, 0.4894, 0.9482], ["O", 0.713, 0.9242, 0.8584], ["B", 0.8032, 0.148, 0.6782], ["O", 0.4846, 0.4931, 0.6487], ["O", 0.1697, 0.5112, 0.7056], ["Hf", 0.4614, 0.2686, 0.8243], ["O", 0.7009, 0.0203, 0.6909], ["O", 0.1056, 0.1784, 0.8938], ["O", 0.3547, 0.7369, 0.9113], ["O", 0.4542, 0.0756, 0.8371], ["B", 0.0835, 0.0595, 0.8171], ["B", 0.7538, 0.5438, 0.8452], ["O", 0.6775, 0.3613, 0.9645], ["O", 0.6602, 0.8221, 0.9642], ["Hf", 0.564, 0.8412, 0.8241], ["Hf", 0.6722, 0.6248, 0.7878], ["O", 0.3613, 0.3484, 0.8479], ["O", 0.4436, 0.4386, 0.7119], ["O", 0.3367, 0.6796, 0.9647], ["O", 0.5102, 0.4228, 0.7903], ["O", 0.3269, 0.2053, 0.9639], ["O", 0.0773, 0.6473, 0.8987], ["O", 0.6104, 0.2033, 0.8922], ["O", 0.4216, 0.7902, 0.8606], ["O", 0.8344, 0.1702, 0.9636], ["Hf", 0.0041, 0.8441, 0.6758], ["Hf", 0.5195, 0.8485, 0.9424], ["O", 0.5011, 0.9946, 0.9636], ["O", 0.1546, 0.8135, 0.6489], ["O", 0.8103, 0.6236, 0.9629], ["O", 0.5618, 0.7252, 0.7887], ["Hf", 0.5161, 0.3284, 0.7496], ["B", 0.3525, 0.6851, 0.8824], ["O", 0.0369, 0.1407, 0.833], ["O", 0.8347, 0.1606, 0.6485], ["O", 0.0529, 0.7004, 0.7011]]}, "definitions": "The barrier for holes is the channel's valence edge less the insulator's, and that for electrons is the insulator's conduction edge less the channel's. By our own rule, the glass's valence edge passes over one filled level for every 20 anions, which in oxides usually puts it 0.2 to 0.7 eV under the highest, and with nitrogen can put it further. Its conduction edge passes over up to as many empty levels that are spread over fewer than ten atoms.", "run_times": ["r²SCAN and HSE06 on the channel's crystal (8 atoms): 8 s on 16 vCPUs (Intel Xeon).", "melt, quench and vibrations of the glass with PET-MAD, 6 runs (112 atoms): 1,293 to 2,456 s each on 4 vCPUs (AMD EPYC, Intel Xeon).", "r²SCAN relaxation of the glass in the DFT code, 6 runs (112 atoms): 254 to 1,064 s each on 16 vCPUs (AMD EPYC, Intel Xeon).", "levels of the glass in the DFT code, once with HSE06 and twice with dielectric-dependent PBE0, 6 runs (112 atoms): 406 to 943 s each on 16 vCPUs (AMD EPYC, Intel Xeon).", "melt and quench of the insulator on the channel with PET-MAD, 10 runs (278 atoms): 622 to 1,452 s each on 16 vCPUs (AMD EPYC, Intel Xeon).", "r²SCAN relaxation of the stack in the DFT code, 10 runs (374 atoms): 178 to 720 s each on 16 vCPUs (AMD EPYC, Intel Xeon)."]}